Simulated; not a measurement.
{"series": "on β-Si₃N₄(0001) with 6.0 NH₂ and 6.0 NH per nm²: NH₃ replaces one Cl of grafted ZrCl₄ after another", "what_changes": "the number of ligands already replaced", "about": "These values are gathered from the members' own records, and the series may have further members that aren't given here. A pair of members is compared in the methods that have both. The methods disagree on it if two put it in opposite orders, each by more than any stated margin, and it's otherwise too close to tell if one is within that margin. Signs are counted likewise. A percentage is null where the mean size is within the margin. Agreement between methods doesn't show that they're right.", "quantities": [{"quantity": "the adsorption energy, in eV", "methods_and_checks": ["Plane-wave PAW DFT on slabs in VASP 6.6.1, with no zero-point terms. A learned potential proposed the structures, r²SCAN+rVV10 converged them, and any other method is a single point on those. This sort of step missed our check against measurements. Against 4 measured apparent activation energies, of silanes with silica's OH and of water with Al–CH₃, with zero-point terms added, r²SCAN+rVV10 was off by 0.27 eV on average (31% of their mean size), and too low in 2. On the same structures the error was 0.26 eV (30%) in HSE06-D3(BJ), 0.28 eV (33%) in rev-vdW-DF2, 0.48 eV (56%) in RPBE. Of 5 differences over 0.3 eV between those cases, r²SCAN+rVV10 had the right sign in 3, and was off by 0.45 eV (55%) on average. One reference was measured in supercritical CO₂, and one is our slope through two measured rates. No barrier of a metal precursor, or on a nitride, was checked. As a rough test of energies, one molecule's ligand exchanges in r²SCAN+rVV10 released this share of a whole cycle's measured heat, which includes the film's condensation: 72% for Al₂O₃. These checks, and any counts of repeated searches, are from calculations in our DFT code, another code. On our DFT code's structures for 81 cases, VASP's barriers and energies differed from that code's by a mean 0.016 eV in r²SCAN+rVV10 (1.4% of their mean size), by 0.009 eV or less in HSE06-D3(BJ) and RPBE (under 1%), and by 0.031 eV in rev-vdW-DF2 (3%). In the 38 quickest of 64 cases that were repeated whole, r²SCAN+rVV10's values differed by a median 0.013 eV (1%). But three of those searches ended with another path or site, and had values up to fourfold, or 1.5 eV, apart. RPBE has no dispersion term, so can put a state that dispersion binds, as it does a large adsorbed molecule, far too high. The methods' agreement is therefore also counted without it."], "members": [{"member": "1", "r²SCAN+rVV10": -0.51, "HSE06-D3(BJ)": -0.49, "rev-vdW-DF2": -0.47, "RPBE": -0.24}, {"member": "2", "r²SCAN+rVV10": -0.49, "HSE06-D3(BJ)": -0.49, "rev-vdW-DF2": -0.46, "RPBE": -0.19}], "agreement": {"margin": 0.03, "all methods but RPBE": {"on_each_member's_sign": {"agree": 2, "disagree": 0}, "on_each_pair's_order": {"agree": 0, "disagree": 0, "too_close_to_tell": 1}}, "all methods": {"on_each_member's_sign": {"agree": 2, "disagree": 0}, "on_each_pair's_order": {"agree": 0, "disagree": 0, "too_close_to_tell": 1}}, "HSE06-D3(BJ) against r²SCAN+rVV10": {"on_each_member's_sign": {"agree": 2, "disagree": 0}, "on_each_pair's_order": {"agree": 0, "disagree": 0, "too_close_to_tell": 1}, "mean_difference": 0.01, "mean_absolute_difference_as_percent_of_the_mean_size": 2.0, "mean_absolute_difference_in_changes_between_members_as_percent_of_their_mean_size": null}, "rev-vdW-DF2 against r²SCAN+rVV10": {"on_each_member's_sign": {"agree": 2, "disagree": 0}, "on_each_pair's_order": {"agree": 0, "disagree": 0, "too_close_to_tell": 1}, "mean_difference": 0.035, "mean_absolute_difference_as_percent_of_the_mean_size": 7.0, "mean_absolute_difference_in_changes_between_members_as_percent_of_their_mean_size": null}, "RPBE against r²SCAN+rVV10": {"on_each_member's_sign": {"agree": 2, "disagree": 0}, "on_each_pair's_order": {"agree": 0, "disagree": 0, "too_close_to_tell": 1}, "mean_difference": 0.285, "mean_absolute_difference_as_percent_of_the_mean_size": 57.0, "mean_absolute_difference_in_changes_between_members_as_percent_of_their_mean_size": null}}}, {"quantity": "the reaction energy, in eV", "methods_and_checks": ["Plane-wave PAW DFT on slabs in VASP 6.6.1, with no zero-point terms. A learned potential proposed the structures, r²SCAN+rVV10 converged them, and any other method is a single point on those. This sort of step missed our check against measurements. Against 4 measured apparent activation energies, of silanes with silica's OH and of water with Al–CH₃, with zero-point terms added, r²SCAN+rVV10 was off by 0.27 eV on average (31% of their mean size), and too low in 2. On the same structures the error was 0.26 eV (30%) in HSE06-D3(BJ), 0.28 eV (33%) in rev-vdW-DF2, 0.48 eV (56%) in RPBE. Of 5 differences over 0.3 eV between those cases, r²SCAN+rVV10 had the right sign in 3, and was off by 0.45 eV (55%) on average. One reference was measured in supercritical CO₂, and one is our slope through two measured rates. No barrier of a metal precursor, or on a nitride, was checked. As a rough test of energies, one molecule's ligand exchanges in r²SCAN+rVV10 released this share of a whole cycle's measured heat, which includes the film's condensation: 72% for Al₂O₃. These checks, and any counts of repeated searches, are from calculations in our DFT code, another code. On our DFT code's structures for 81 cases, VASP's barriers and energies differed from that code's by a mean 0.016 eV in r²SCAN+rVV10 (1.4% of their mean size), by 0.009 eV or less in HSE06-D3(BJ) and RPBE (under 1%), and by 0.031 eV in rev-vdW-DF2 (3%). In the 38 quickest of 64 cases that were repeated whole, r²SCAN+rVV10's values differed by a median 0.013 eV (1%). But three of those searches ended with another path or site, and had values up to fourfold, or 1.5 eV, apart. RPBE has no dispersion term, so can put a state that dispersion binds, as it does a large adsorbed molecule, far too high. The methods' agreement is therefore also counted without it."], "members": [{"member": "1", "r²SCAN+rVV10": 1.35, "HSE06-D3(BJ)": 1.38, "rev-vdW-DF2": 1.29, "RPBE": 1.27}, {"member": "2", "r²SCAN+rVV10": 1.63, "HSE06-D3(BJ)": 1.68, "rev-vdW-DF2": 1.56, "RPBE": 1.55}], "agreement": {"margin": 0.03, "all methods but RPBE": {"on_each_member's_sign": {"agree": 2, "disagree": 0}, "on_each_pair's_order": {"agree": 1, "disagree": 0}}, "all methods": {"on_each_member's_sign": {"agree": 2, "disagree": 0}, "on_each_pair's_order": {"agree": 1, "disagree": 0}}, "HSE06-D3(BJ) against r²SCAN+rVV10": {"on_each_member's_sign": {"agree": 2, "disagree": 0}, "on_each_pair's_order": {"agree": 1, "disagree": 0}, "mean_difference": 0.04, "mean_absolute_difference_as_percent_of_the_mean_size": 2.7, "mean_absolute_difference_in_changes_between_members_as_percent_of_their_mean_size": 7.1}, "rev-vdW-DF2 against r²SCAN+rVV10": {"on_each_member's_sign": {"agree": 2, "disagree": 0}, "on_each_pair's_order": {"agree": 1, "disagree": 0}, "mean_difference": -0.065, "mean_absolute_difference_as_percent_of_the_mean_size": 4.4, "mean_absolute_difference_in_changes_between_members_as_percent_of_their_mean_size": 3.6}, "RPBE against r²SCAN+rVV10": {"on_each_member's_sign": {"agree": 2, "disagree": 0}, "on_each_pair's_order": {"agree": 1, "disagree": 0}, "mean_difference": -0.08, "mean_absolute_difference_as_percent_of_the_mean_size": 5.4, "mean_absolute_difference_in_changes_between_members_as_percent_of_their_mean_size": 0.0}}}]}